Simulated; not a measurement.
{"formula": "BaGd2CuO5", "space_group": "Pnma", "property": "the electronic and static permittivities, Born charges and optical vibrations at Γ", "method": {"name": "the dielectric response, starting from the crystal as relaxed in revPBE+D3", "program": "our DFT code", "run_in": "revPBE+D3", "as_run": ["Our DFT code calculated the response to a field and the vibrations at Γ by perturbation theory in revPBE+D3, for the relaxed crystal, in its magnetic order."], "by_quantity": ["birefringence: revPBE+D3, of the electrons alone, at long wavelengths; in size", "refractive index: revPBE+D3, of the electrons alone, at long wavelengths"], "in_general": "Perturbation theory gives the electronic permittivity and, except in most magnets, the Born charges. Where it can't take the ground state's functional, another stands in. Harmonic vibrations give the ions' part. Against measurements, r²SCAN's electronic permittivity was typically 5% off (HSE06's 2%), at worst 31% high or 66% low, and the top frequency 3%. Across 120 crystals, r²SCAN's static permittivity was typically 4% off below 20, and 21% above. Our DFT code gives the electrons' response and force constants. A repeat uses VASP. Our own scripts take slopes where runs give only forces or Berry phases, impose symmetry and sum rules, find the modes, and apply Gonze and Lee's formulas.", "caveats": ["In our tests r²SCAN's ε∞ was 7% above measurement in GaAs, but 29% in Cu₂O, whose band edge has d states."]}, "notes": ["Our DFT code calculated the response to a field and the vibrations at Γ by perturbation theory in revPBE+D3, for the relaxed crystal, in its magnetic order."], "caution": "Some of these results are doubtful; see the notes after them.", "structure": {"cell": {"a": 12.271, "b": 5.72, "c": 7.224}, "sites": [["Ba", "4c", 0.0939, 0.25, 0.07], ["Gd", "4c", 0.2119, 0.25, 0.6142], ["Gd", "4c", 0.4259, 0.25, 0.8958], ["Cu", "4c", 0.3389, 0.25, 0.2828], ["O", "4c", 0.4017, 0.25, 0.5782], ["O", "8d", 0.0662, 0.5088, 0.6683], ["O", "8d", 0.2269, 0.006, 0.3527]], "relaxed_in": "revPBE+D3", "starting_structure": "a calculated one from the Materials Project"}, "values": {"electronic_permittivity": 6.71, "static_permittivity": 23.1, "refractive_index": 2.591, "birefringence": 0.481, "lowest_optical_vibration_at_Γ_in_cm⁻¹": 59, "highest_vibration_at_Γ_without_the_longitudinal_shift_in_cm⁻¹": 575, "highest_vibration_at_Γ_with_the_longitudinal_shift_in_cm⁻¹": 575}, "notes_on_the_results": {"notes": ["Electronic permittivity ε∞, with the ions held: 7.63 along a, 7.31 along b and 5.20 along c, with a mean of 6.71. Well below the gap and above the vibrations, the mean gives a refractive index of 2.591, and the birefringence is 0.481. In revPBE+D3, whose gaps are usually too narrow, the least direct gap is only 0.97 eV, so the index and the figures that follow from it may be too large. In our tests r²SCAN's ε∞ was 7% above measurement in GaAs, but 29% in Cu₂O, whose band edge has d states.", "Born charges in e, as means over directions, with their range over an element's sites: Ba +2.87, Gd +3.87 to +4.26, Cu +1.55, O −2.69 to −2.38.", "Static permittivity, with the ions free and the cell held: 22.4 along a, 24.2 along b and 22.6 along c, with a mean of 23.1. Of the 16.4 that the ions add to the mean, 2.07 comes from the vibration at 247 cm⁻¹ (kinetic energy 53% O, 30% Gd and 15% Cu), 1.90 from that at 189 cm⁻¹ (50% O, 27% Cu and 23% Gd) and 1.38 from that at 87 cm⁻¹ (79% Ba and 13% Gd). The lowest vibration that adds 0.1 or more is at 81 cm⁻¹ (48% O and 40% Ba), and adds 1.14. The polar vibrations' mean frequency, weighted by what each adds and taken over inverse squares, is 146 cm⁻¹.", "Optical vibrations at Γ, without the longitudinal shift, run from 59 to 575 cm⁻¹, and number 105. The lowest one's kinetic energy is 62% Ba and 31% Gd, and the highest one's 100% O. With the field that a long polar wave brings, the highest frequency in any direction is 575 cm⁻¹."], "on_the_method": {"caveats": ["In revPBE+D3, whose gaps are usually too narrow, the least direct gap is only 0.97 eV, so the index and the figures that follow from it may be too large."]}}, "run_times": {"this_calculation": ["Our DFT code, revPBE+D3 DFPT Γ-point phonons, permittivity and Born charges with their ground state (36 atoms, 48 k-points, 192-point k-mesh for the field's response in a reduced basis, spin-polarised): 4.5 h on 32 vCPUs (Intel Xeon)."]}}